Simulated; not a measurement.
{"material": "amorphous Ta₂O₅", "defect": "Bi in place of Ta", "method": "These results are calculated by density functional theory, in the hybrid HSE06 unless a key names another functional. The film is modelled by 6 periodic cells, with no surface, which were chosen from 8 for a low energy and a wide gap. First the learned potential PET-MAD-S 1.6 quenched them from the melt at about 70 K/ps, with springs to keep hot anions from pairing. r²SCAN then aged each by keeping whichever of over 100 local disturbances lowered it, and r²SCAN+rVV10 relaxed it to zero stress. Plain r²SCAN then relaxed its atoms once more. Each site is a random Ta atom of a cell. The film only relaxes about the defect, and isn't melted or annealed with it, so an impurity that was there during growth may be bonded otherwise. Our plane-wave PAW DFT code relaxed each charge at fixed volume and spin, first in r²SCAN (500 eV) from distorted starts and from the neighbouring charges' structures, and then in HSE06 (450 eV) from the best of those, at Γ. Spin–orbit coupling and zero-point motion are left out. Charged cells have Kumagai and Oba's correction, and vertical levels that of Gake et al., both in our own code, with the film's dielectric constants from perturbation theory in r²SCAN, at Γ in one to three of its cells.", "known_error": "In our tests, mostly on vacancies, H and main-group guests in oxides and nitrides, a site's thermodynamic level in HSE06 moved by 0.05 eV in VASP at the same structures (root mean square), by 0.2 in a cell four times as large, and by 0.2 with 60% more starts, which moved a mean of six sites by 0.1. Most hardly moved, and a few by 1 eV or more. Those starts moved HSE06's vertical levels by 0.4 eV, and formation energies in both HSE06 and r²SCAN by 0.2, apart from two sites in Si₃N₄. Where we compared them, HSE06's gaps of such cells lay from about 1.5 eV under measured ones (SiO₂ and AlN) to about 1 over (Nb₂O₅), so whether a level near an edge is in a real film's gap isn't settled.", "check_against_measurements": "In HSE06, eleven vertical levels in amorphous oxides were 0.9 eV from measured absorption, photoemission and detrapping energies (root mean square), which misses our bar of 0.6, though an absorption also has the attraction that these leave out. The error in a change was 1.2 eV, against 2.1 for predicting none. HSE06's thermodynamic levels in two silicate glasses failed against redox potentials in melts: under 80% of pairs were in order, and changes were worse than predicting none. A melt compensates each charge and these cells don't, and the errors follow the defect's charge, by about 1 eV for each unit.", "definitions": "A level is the Fermi level at which two relaxed charges are equal in energy, whatever barrier lies between them. A vertical level keeps the atoms of its first charge, and has no attraction between electron and hole. Each method's edges are its own highest filled and lowest empty levels of the same cell with nothing added. They can be tail states, and they and the film's own traps can lie on the miscoordinated atoms that a fast quench leaves. U is the level at which a charge gains an electron less that at which it loses one. It is given only at sites where every carrier is on or beside the defect, and the spin on the Bi changes in both steps with no bond between anions made or broken, so its mean needn't be the difference of the mean levels. A carrier counts as spread if under about half of it lies in a sphere of 15 atoms' volume. So small a cell can't hold a shallow, hydrogen-like state. A state with no unpaired electron is spin-restricted. Each method has its own state of each charge, which is the lowest that it found, except that one with a spread carrier has to be 0.7 eV lower to count, and one with a carrier trapped elsewhere 0.5 eV. Charges that weren't tried can be lower, as the film itself can trap further carriers. A bond is any contact within 0.45 Å of the covalent radii's sum that no third atom bridges at over 80°. Formation energies have the Fermi level at the method's own valence edge, and exchange atoms with rhombohedral Bi and bcc Ta. They leave out what the glass itself gained, where undoing the defect shows a gain. If the Bi held all the change, its formal valence would be the charge plus 5. An atom's spin or share is that in its Voronoi cell.", "charges_tried": ["+1", "0", "−1", "−2", "−3"], "site": "3 of 6", "place_angstrom": [6.03, 9.7, 3.36], "bonds_of_the_Ta_that_was_there_in_r2scan": "O at 1.89, O at 1.91, O at 1.94, O at 1.95, O at 2.08, O at 2.14 Å", "the_host_cells_atoms_by_number_of_bonds_in_r2scan": {"O": {"2": 53, "3": 22}, "Ta": {"5": 11, "6": 16, "7": 3}}, "structure_before_relaxing_made_from_the_r2scan_host": {"lattice_angstrom": [[11.624, -0.407, 0.183], [-0.397, 11.579, -0.076], [0.184, -0.077, 10.814]], "positions_angstrom": {"O1": [2.91, 5.74, 5.23], "O2": [9.47, 3.87, 9.41], "O3": [9.46, 6.57, 5.04], "O4": [4.05, 11.35, 11.11], "O5": [1.87, 8.79, 4.01], "O6": [4.8, 4.68, 3.79], "O7": [8.58, 9.22, 6.25], "O8": [9.9, 10.97, 2.96], "O9": [0.18, 5.49, 5.6], "O10": [2.19, 9.93, 1.69], "O11": [-0.23, 8.32, 6.18], "O12": [9.39, 3.57, 1.46], "O13": [-0.16, 4.14, 3.32], "O14": [2.23, 11.22, 5.72], "O15": [3.24, 1.93, 1.43], "O16": [4.48, 6.99, 6.96], "O17": [4.44, 8.81, 9.88], "O18": [5.48, 8.97, 5.09], "O19": [1.56, 3.87, 1.14], "O20": [4.92, 6.21, 9.63], "O21": [5.24, 0.93, 8.6], "O22": [9.74, 9.31, 0.92], "O23": [8.48, 1.84, 3.33], "O24": [10.16, 2.31, 7.24], "O25": [7.59, 8.34, 3.46], "O26": [4.18, 1.59, 3.75], "O27": [10.09, -0.37, 7.92], "O28": [4.41, 3.44, 9.27], "O29": [1.49, 6.33, 2.96], "O30": [11.2, 1.51, 1.53], "O31": [-0.09, 6.08, 8.19], "O32": [5.13, 4.33, 6.66], "O33": [-0.27, 8.4, 2.58], "O34": [5.94, 2.55, 2.35], "O35": [7.23, 10.84, 2.43], "O36": [6.73, 3.68, 8.77], "O37": [1.76, 13.21, -1.05], "O38": [2.32, 7.27, 9.05], "O39": [6.88, 7.98, 7.79], "O40": [6.9, 8.16, 10.64], "O41": [7.65, 4.67, 3.51], "O42": [7.25, 4.02, 0.59], "O43": [9.58, 0.05, 10.85], "O44": [4.47, 10.83, 3.06], "O45": [11.07, 4.9, 0.4], "O46": [9.02, 6.4, 2.07], "O47": [0.69, 7.58, 11.17], "O48": [9.08, 4.74, 6.98], "O49": [2.39, 8.75, 6.8], "O50": [6.99, 10.84, 4.9], "O51": [8.37, 1.56, 9.04], "O52": [4.29, 4.05, 0.85], "O53": [3.9, 2.04, 6.41], "O54": [9.53, 7.35, 7.84], "O55": [-0.35, 10.74, 5.89], "O56": [5.95, 5.96, 11.87], "O57": [0.88, 0.93, 7.91], "O58": [3.18, -1.08, 8.9], "O59": [7.08, 11.04, 7.51], "O60": [3.07, 7.34, 1.13], "O61": [5.25, 8.53, 2.11], "O62": [0.72, -0.31, 0.19], "O63": [7.61, 5.75, 9.79], "O64": [0.04, 9.92, 8.49], "O65": [0.96, 2.04, 5.49], "O66": [4.92, 9.73, 7.63], "O67": [6.52, 6.42, 5.03], "O68": [2.02, 0.41, 3.39], "O69": [6.92, -0.78, 10.13], "O70": [1.96, 4.55, 9.61], "O71": [7.03, 2.34, 6.74], "O72": [9.84, 0.5, 5.37], "O73": [8.9, 9.35, 9.11], "O74": [9.72, 6.78, 10.38], "O75": [2.49, 3.43, 3.85], "Ta76": [10.29, 7.63, 1.27], "Ta77": [10.3, 11.22, 1.13], "Ta78": [0.98, 6.12, 9.67], "Ta79": [8.75, 0.09, 3.91], "Ta80": [5.81, 4.73, 10.26], "Ta81": [4.82, 5.68, 5.52], "Ta82": [10.14, 9.24, 7.38], "Ta83": [10.43, 6.03, 6.7], "Ta84": [1.26, 9.54, 5.57], "Ta85": [11.37, 3.35, 1.74], "Ta86": [1.44, 5.05, 4.26], "Ta87": [9.15, 4.9, 10.83], "Ta88": [5.32, 2.56, 7.62], "Ta89": [5.12, -0.74, 9.55], "Ta90": [1.64, 8.18, 2.1], "Ta91": [2.95, 3.08, 10.59], "Ta92": [7.98, 7.63, 9.27], "Ta93": [4.91, 7.6, 0.51], "Ta94": [8.53, -0.27, 9.2], "Ta95": [7.65, 3.27, 2.39], "Ta96": [1.54, -0.26, 9.19], "Ta97": [6.67, 9.5, 6.53], "Ta98": [4.18, 3.25, 2.73], "Ta99": [2.67, 1.37, 5.02], "Ta100": [3.47, 0.06, 2.2], "Ta101": [11.16, 0.83, 6.7], "Ta102": [8.04, 6.6, 3.88], "Ta103": [8.47, 3.08, 7.84], "Ta104": [3.69, 8.22, 8.07], "Bi105": [6.03, 9.7, 3.36]}}, "gap_in_hse06_ev": 4.79, "gap_in_r2scan_ev": 3.71, "levels": [{"charges": "+1/0", "above_valence_edge_in_hse06_ev": 0.91, "below_conduction_edge_in_hse06_ev": 3.89, "above_valence_edge_in_r2scan_ev": 0.29, "notes_on_hse06": ["Here the spin changes on the atoms beside the Bi, and hardly on the Bi itself."]}, {"charges": "0/−1", "above_valence_edge_in_hse06_ev": 2.19, "below_conduction_edge_in_hse06_ev": 2.6, "above_valence_edge_in_r2scan_ev": 1.09, "notes_on_hse06": ["Here a carrier lies mainly on the film's atoms beyond the defect's first neighbours at charge −1, in a trap that the film has anyway or that the defect made."]}, {"charges": "−1/−2", "above_valence_edge_in_hse06_ev": 1.18, "below_conduction_edge_in_hse06_ev": 3.61, "above_valence_edge_in_r2scan_ev": 0.59, "notes_on_hse06": ["Here a carrier lies mainly on the film's atoms beyond the defect's first neighbours at charge −1, in a trap that the film has anyway or that the defect made."]}, {"charges": "−2/−3", "above_valence_edge_in_hse06_ev": 4.94, "below_conduction_edge_in_hse06_ev": -0.15, "above_valence_edge_in_r2scan_ev": 4.01, "notes_on_hse06": ["Here it lies above the conduction edge, so charge −3 is at best metastable."]}, {"charges": "0/−2", "above_valence_edge_in_hse06_ev": 1.69, "below_conduction_edge_in_hse06_ev": 3.1, "above_valence_edge_in_r2scan_ev": 0.84}], "vertical_levels": [{"from_charge": "+1", "to_charge": "0", "above_valence_edge_in_hse06_ev": 3.3, "below_conduction_edge_in_hse06_ev": 1.49}, {"from_charge": "−2", "to_charge": "−1", "above_valence_edge_in_hse06_ev": 0.21, "below_conduction_edge_in_hse06_ev": 4.58}, {"from_charge": "−3", "to_charge": "−2", "above_valence_edge_in_hse06_ev": 2.99, "below_conduction_edge_in_hse06_ev": 1.8}], "states_in_hse06": [{"charge": "+1", "unpaired_electrons": 1, "carriers": "on or beside the defect", "lowest_of_the_charges_tried_at_fermi_levels": "below 0.91 eV", "formation_energy_in_r2scan_ev": 8.3, "correction_included_in_hse06_ev": 0.17, "bonds_of_the_added_Bi": "O at 2.13, O at 2.16, O at 2.29, O at 2.59 Å", "new_bonds_between_anions": ["O18–O61 at 1.28 Å"], "atoms_with_most_spin": [{"atom": "O61", "spin": 0.53, "from_the_added_atom_angstrom": 2.3, "bonds": "O at 1.28, Bi at 2.29 Å"}, {"atom": "O18", "spin": 0.44, "from_the_added_atom_angstrom": 3.1, "bonds": "O at 1.28, Ta at 2.16 Å"}], "other_minima": [{"uncorrected_energy_over_this_in_hse06_ev": 0.33, "unpaired_electrons": 1}, {"uncorrected_energy_over_this_in_hse06_ev": 0.7, "unpaired_electrons": 1}], "unpaired_electrons_tried_in_either_method": [1], "starts": {"HSE06": 3, "r²SCAN": 21}, "largest_force_ev_per_angstrom": 0.037, "relaxed_positions_of_atoms_that_moved_over_0.15_angstrom": {"O1": [3.02, 5.83, 5.14], "O2": [9.34, 3.91, 9.49], "O3": [9.52, 6.35, 4.98], "O4": [4.06, 11.32, 10.92], "O5": [1.46, 8.98, 3.79], "O6": [4.95, 4.65, 3.8], "O10": [2.0, 10.01, 1.41], "O13": [-0.11, 4.37, 3.24], "O17": [4.37, 8.71, 9.63], "O18": [5.19, 8.89, 5.04], "O20": [4.82, 6.05, 9.69], "O22": [9.02, 9.67, 1.09], "O23": [8.23, 2.12, 4.19], "O24": [10.23, 2.34, 7.43], "O25": [8.09, 8.04, 3.0], "O26": [4.34, 1.76, 4.03], "O28": [4.5, 3.3, 9.39], "O29": [1.61, 6.49, 2.91], "O33": [-0.39, 8.45, 1.92], "O35": [8.06, 12.4, 2.06], "O37": [1.75, 13.05, -0.86], "O38": [2.36, 7.03, 8.69], "O40": [6.79, 8.22, 10.74], "O41": [7.7, 4.44, 3.46], "O43": [9.64, 0.22, 10.55], "O44": [4.54, 10.89, 2.7], "O46": [9.02, 6.03, 2.02], "O47": [1.41, 7.18, 11.08], "O49": [2.34, 8.65, 6.53], "O50": [7.08, 10.62, 4.38], "O51": [8.18, 1.56, 8.93], "O57": [0.82, 0.89, 8.11], "O59": [7.08, 11.04, 7.24], "O60": [3.58, 7.91, 1.5], "O61": [5.22, 8.56, 3.8], "O62": [0.33, -0.33, 0.23], "O65": [1.06, 2.01, 5.61], "O66": [4.86, 9.74, 7.41], "O68": [2.25, 0.45, 3.42], "O69": [6.88, -0.85, 9.9], "O70": [2.03, 4.37, 9.53], "O72": [10.0, 0.65, 5.44], "O74": [9.56, 7.04, 10.64], "O75": [2.52, 3.58, 3.74], "Ta76": [9.5, 7.94, 1.58], "Ta77": [10.0, 11.44, 1.22], "Ta78": [1.1, 5.96, 9.6], "Ta79": [8.86, 0.33, 4.07], "Ta80": [5.89, 4.58, 10.42], "Ta84": [1.14, 9.59, 5.47], "Ta86": [1.51, 5.17, 4.18], "Ta87": [9.12, 4.96, 10.98], "Ta89": [5.04, -0.77, 9.33], "Ta90": [1.64, 8.18, 1.88], "Ta93": [4.88, 7.46, 0.2], "Ta95": [7.8, 2.82, 2.47], "Ta96": [1.43, -0.33, 9.35], "Ta98": [4.28, 3.19, 2.83], "Ta100": [3.41, -0.05, 1.99], "Ta101": [11.24, 0.91, 6.84], "Ta102": [8.11, 6.24, 3.85], "Ta104": [3.61, 8.2, 7.84], "Bi105": [6.43, 9.95, 2.44]}}, {"charge": "0", "unpaired_electrons": 0, "lowest_of_the_charges_tried_at_fermi_levels": "above 0.91 eV and below 1.69 eV", "formation_energy_in_r2scan_ev": 8.59, "bonds_of_the_added_Bi": "O at 2.05, O at 2.12, O at 2.14, O at 2.41 Å", "new_bonds_between_anions": ["O60–O61 at 1.45 Å"], "other_minima": [{"uncorrected_energy_over_this_in_hse06_ev": 0.32, "unpaired_electrons": 0}], "unpaired_electrons_tried_in_either_method": [0], "starts": {"HSE06": 2, "r²SCAN": 23}, "largest_force_ev_per_angstrom": 0.023, "relaxed_positions_of_atoms_that_moved_over_0.15_angstrom": {"O1": [2.98, 5.92, 5.1], "O2": [9.34, 3.89, 9.52], "O3": [9.51, 6.29, 5.0], "O5": [1.42, 8.96, 3.88], "O7": [8.49, 9.09, 6.21], "O10": [2.0, 9.94, 1.52], "O17": [4.35, 8.71, 9.79], "O18": [5.62, 9.06, 5.0], "O20": [4.9, 6.1, 9.74], "O22": [8.97, 9.7, 0.97], "O23": [8.3, 2.25, 4.16], "O24": [10.16, 2.33, 7.43], "O25": [8.07, 8.07, 3.09], "O26": [4.26, 1.86, 4.13], "O27": [9.95, -0.37, 7.71], "O28": [4.46, 3.34, 9.43], "O29": [1.33, 6.52, 2.95], "O32": [4.98, 4.37, 6.72], "O33": [-0.56, 8.55, 2.03], "O35": [8.2, 12.59, 1.96], "O37": [1.74, 13.06, -0.84], "O38": [2.38, 7.01, 8.83], "O41": [7.63, 4.5, 3.44], "O43": [9.71, 0.21, 10.39], "O44": [4.33, 11.02, 3.04], "O46": [8.9, 6.08, 2.01], "O47": [1.26, 7.24, 11.13], "O49": [2.27, 8.64, 6.69], "O50": [7.22, 11.01, 4.42], "O51": [8.11, 1.56, 8.96], "O53": [3.86, 2.0, 6.65], "O57": [0.8, 0.9, 8.1], "O58": [3.05, -1.15, 8.97], "O59": [7.02, 10.99, 7.27], "O60": [3.36, 7.55, 1.58], "O61": [4.44, 8.44, 1.97], "O62": [0.34, -0.36, 0.23], "O65": [1.14, 2.08, 5.73], "O68": [2.14, 0.5, 3.49], "O69": [6.86, -0.86, 9.96], "O70": [1.97, 4.34, 9.55], "O71": [6.97, 2.48, 6.81], "O72": [10.29, 0.84, 5.21], "O74": [9.59, 7.04, 10.67], "O75": [2.49, 3.7, 3.68], "Ta76": [9.34, 8.02, 1.6], "Ta77": [9.96, 11.47, 1.11], "Ta78": [1.06, 5.94, 9.65], "Ta79": [9.0, 0.49, 3.94], "Ta80": [5.86, 4.61, 10.45], "Ta87": [9.13, 4.96, 11.01], "Ta90": [1.35, 8.2, 1.94], "Ta91": [2.97, 2.97, 10.69], "Ta93": [5.03, 7.54, 0.3], "Ta94": [8.42, -0.24, 9.05], "Ta95": [7.77, 2.87, 2.45], "Ta96": [1.39, -0.34, 9.34], "Ta97": [6.61, 9.35, 6.58], "Ta98": [4.26, 3.23, 2.87], "Ta99": [2.75, 1.28, 5.2], "Ta100": [3.33, -0.04, 2.1], "Ta101": [11.21, 0.93, 6.84], "Ta102": [8.07, 6.25, 3.89], "Ta104": [3.57, 8.2, 7.97], "Bi105": [6.07, 9.77, 3.13]}}, {"charge": "−1", "unpaired_electrons": 1, "carriers": "some trapped elsewhere in the film", "formation_energy_in_r2scan_ev": 9.68, "correction_included_in_hse06_ev": 0.02, "bonds_of_the_added_Bi": "O at 2.07, O at 2.12, O at 2.15, O at 2.31 Å", "atoms_with_most_spin": [{"atom": "O60", "spin": 0.51, "from_the_added_atom_angstrom": 4.2, "bonds": "Ta at 2.00, Ta at 2.01 Å"}, {"atom": "O61", "spin": 0.37, "from_the_added_atom_angstrom": 2.1, "bonds": "Ta at 1.91, Bi at 2.12 Å"}], "unpaired_electrons_tried_in_either_method": [1], "starts": {"HSE06": 1, "r²SCAN": 27}, "largest_force_ev_per_angstrom": 0.051, "relaxed_positions_of_atoms_that_moved_over_0.15_angstrom": {"O1": [2.99, 5.91, 5.08], "O3": [9.51, 6.31, 4.99], "O5": [1.44, 8.96, 3.86], "O10": [2.02, 9.95, 1.52], "O13": [-0.15, 4.31, 3.3], "O14": [2.3, 11.1, 5.78], "O18": [5.65, 9.07, 4.93], "O22": [8.99, 9.68, 0.96], "O23": [8.25, 2.22, 4.18], "O24": [10.19, 2.31, 7.43], "O25": [8.06, 8.04, 3.05], "O26": [4.26, 1.9, 4.13], "O27": [9.99, -0.37, 7.73], "O28": [4.46, 3.35, 9.4], "O29": [1.33, 6.54, 2.95], "O33": [-0.54, 8.55, 2.04], "O35": [8.16, 12.53, 2.03], "O37": [1.73, 13.08, -0.84], "O38": [2.39, 7.05, 8.83], "O41": [7.65, 4.48, 3.43], "O43": [9.74, 0.22, 10.45], "O44": [4.36, 11.05, 3.01], "O46": [8.97, 6.05, 2.01], "O47": [1.07, 7.33, 11.06], "O49": [2.33, 8.64, 6.68], "O50": [7.29, 10.98, 4.71], "O51": [8.16, 1.56, 9.0], "O53": [3.88, 1.97, 6.65], "O57": [0.82, 0.9, 8.11], "O59": [7.04, 11.05, 7.34], "O60": [3.15, 7.44, 1.24], "O61": [4.86, 8.47, 2.08], "O62": [0.36, -0.34, 0.27], "O65": [1.19, 2.07, 5.74], "O68": [2.16, 0.51, 3.48], "O70": [1.99, 4.39, 9.57], "O72": [10.36, 0.9, 5.17], "O74": [9.56, 7.03, 10.65], "O75": [2.49, 3.73, 3.64], "Ta76": [9.37, 7.99, 1.58], "Ta77": [9.96, 11.44, 1.18], "Ta78": [1.05, 5.99, 9.64], "Ta79": [8.99, 0.47, 4.03], "Ta80": [5.85, 4.65, 10.41], "Ta86": [1.45, 5.21, 4.2], "Ta87": [9.12, 4.96, 11.0], "Ta90": [1.4, 8.19, 1.9], "Ta95": [7.77, 2.84, 2.44], "Ta96": [1.41, -0.33, 9.37], "Ta99": [2.78, 1.27, 5.2], "Ta100": [3.34, -0.02, 2.08], "Ta101": [11.24, 0.91, 6.84], "Ta102": [8.08, 6.24, 3.86], "Bi105": [6.13, 9.84, 3.06]}}, {"charge": "−2", "unpaired_electrons": 0, "carriers": "on or beside the defect", "lowest_of_the_charges_tried_at_fermi_levels": "above 1.69 eV", "formation_energy_in_r2scan_ev": 10.26, "correction_included_in_hse06_ev": 0.03, "bonds_of_the_added_Bi": "O at 2.03, O at 2.10, O at 2.17, O at 2.48 Å", "other_minima": [{"uncorrected_energy_over_this_in_hse06_ev": 0.19, "unpaired_electrons": 0}], "unpaired_electrons_tried_in_either_method": [0, 2], "starts": {"HSE06": 2, "r²SCAN": 38}, "largest_force_ev_per_angstrom": 0.023, "relaxed_positions_of_atoms_that_moved_over_0.15_angstrom": {"O1": [2.99, 5.94, 5.05], "O3": [9.5, 6.32, 5.0], "O5": [1.49, 8.92, 3.85], "O10": [2.03, 9.93, 1.5], "O13": [-0.16, 4.29, 3.32], "O14": [2.34, 11.08, 5.76], "O18": [5.73, 9.16, 4.88], "O22": [9.01, 9.68, 0.96], "O23": [8.25, 2.25, 4.19], "O24": [10.2, 2.3, 7.43], "O25": [8.08, 8.06, 3.04], "O26": [4.27, 1.9, 4.12], "O27": [10.0, -0.37, 7.72], "O29": [1.28, 6.51, 2.9], "O30": [11.21, 1.57, 1.68], "O33": [-0.55, 8.55, 2.1], "O35": [8.16, 12.54, 2.05], "O37": [1.72, 13.11, -0.83], "O38": [2.4, 7.07, 8.85], "O41": [7.65, 4.49, 3.43], "O43": [9.77, 0.23, 10.46], "O44": [4.34, 11.04, 2.98], "O46": [8.99, 6.05, 2.02], "O47": [0.88, 7.45, 10.97], "O49": [2.37, 8.63, 6.69], "O50": [7.41, 11.05, 4.87], "O51": [8.2, 1.56, 9.01], "O53": [3.91, 1.95, 6.65], "O57": [0.83, 0.92, 8.12], "O61": [5.09, 8.52, 2.08], "O62": [0.38, -0.33, 0.3], "O65": [1.22, 2.06, 5.77], "O68": [2.17, 0.51, 3.48], "O72": [10.44, 0.97, 5.14], "O74": [9.54, 7.02, 10.65], "O75": [2.49, 3.74, 3.64], "Ta76": [9.41, 7.99, 1.58], "Ta77": [9.98, 11.43, 1.2], "Ta79": [9.02, 0.51, 4.08], "Ta86": [1.44, 5.22, 4.19], "Ta87": [9.11, 4.97, 11.0], "Ta90": [1.44, 8.14, 1.81], "Ta95": [7.77, 2.85, 2.44], "Ta96": [1.42, -0.3, 9.39], "Ta99": [2.8, 1.25, 5.2], "Ta100": [3.33, -0.03, 2.06], "Ta101": [11.25, 0.9, 6.84], "Ta102": [8.08, 6.26, 3.85], "Ta103": [8.48, 3.14, 7.97], "Bi105": [6.21, 9.94, 3.0]}}, {"charge": "−3", "unpaired_electrons": 1, "carriers": "on or beside the defect", "formation_energy_in_r2scan_ev": 14.27, "correction_included_in_hse06_ev": 0.16, "bonds_of_the_added_Bi": "O at 2.10, O at 2.18 Å", "atoms_with_most_spin": [{"atom": "Bi105", "spin": 0.56}, {"atom": "O50", "spin": 0.1, "from_the_added_atom_angstrom": 2.7, "bonds": "Ta at 1.83, Ta at 2.11 Å"}], "other_minima": [{"uncorrected_energy_over_this_in_hse06_ev": -0.2, "unpaired_electrons": 1, "carriers": "some trapped elsewhere in the film"}], "unpaired_electrons_tried_in_either_method": [1], "starts": {"HSE06": 2, "r²SCAN": 30}, "largest_force_ev_per_angstrom": 0.026, "relaxed_positions_of_atoms_that_moved_over_0.15_angstrom": {"O1": [3.12, 5.81, 5.03], "O3": [9.64, 6.29, 5.06], "O4": [3.99, 11.3, 10.96], "O5": [1.72, 8.99, 3.89], "O6": [4.97, 4.59, 3.69], "O8": [9.64, 10.82, 3.02], "O9": [0.42, 5.57, 5.69], "O10": [1.87, 9.93, 1.38], "O12": [9.4, 3.39, 1.39], "O13": [-0.1, 4.33, 3.31], "O16": [4.63, 6.95, 6.78], "O17": [4.26, 8.75, 9.7], "O18": [5.66, 8.93, 4.91], "O20": [4.81, 6.1, 9.6], "O22": [9.66, 9.47, 0.9], "O23": [7.91, 2.05, 4.14], "O25": [8.44, 7.93, 2.88], "O26": [4.39, 1.71, 4.01], "O27": [9.95, -0.41, 7.75], "O30": [11.22, 1.54, 1.78], "O31": [-0.06, 6.13, 8.35], "O32": [5.25, 4.34, 6.53], "O34": [5.99, 2.39, 2.14], "O35": [8.19, 12.54, 2.0], "O38": [2.27, 7.19, 8.67], "O40": [6.59, 8.16, 10.67], "O41": [7.89, 4.42, 3.41], "O42": [7.24, 4.14, 0.72], "O43": [9.62, 0.07, 10.57], "O44": [4.3, 10.78, 2.8], "O45": [11.12, 4.78, 0.32], "O46": [9.4, 5.88, 2.04], "O47": [0.43, 7.6, 11.17], "O48": [9.24, 4.71, 7.05], "O49": [2.47, 8.73, 6.58], "O50": [7.19, 10.85, 4.88], "O56": [5.74, 6.06, 11.88], "O57": [0.71, 1.0, 8.07], "O58": [3.03, -0.93, 8.87], "O60": [2.49, 6.89, 0.37], "O61": [3.7, 8.17, 1.93], "O62": [0.45, -0.08, 0.24], "O65": [1.05, 2.05, 5.64], "O66": [4.83, 9.72, 7.5], "O67": [6.7, 6.41, 4.75], "O68": [2.17, 0.51, 3.4], "O69": [6.82, -0.81, 10.0], "O72": [10.13, 0.84, 5.13], "O74": [9.46, 6.92, 10.64], "Ta76": [9.98, 7.79, 1.56], "Ta77": [9.98, 11.42, 1.24], "Ta78": [1.15, 6.18, 9.86], "Ta79": [8.75, 0.33, 4.02], "Ta81": [5.01, 5.65, 5.33], "Ta83": [10.6, 6.02, 6.89], "Ta87": [9.11, 4.95, 10.98], "Ta89": [5.0, -0.76, 9.35], "Ta90": [1.62, 8.07, 1.84], "Ta92": [7.83, 7.68, 9.38], "Ta93": [4.5, 7.47, 0.36], "Ta95": [7.79, 2.8, 2.4], "Ta96": [1.38, -0.19, 9.32], "Ta98": [4.31, 3.08, 2.76], "Ta100": [3.29, -0.13, 1.98], "Ta102": [8.36, 6.21, 3.79], "Ta104": [3.7, 8.11, 7.85], "Bi105": [6.03, 9.45, 2.91]}}]}